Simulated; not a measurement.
{"formula": "Sr4Sb2O", "space_group": "I4/mmm", "property": "relaxed structure and formation energy", "method": {"name": "r²SCAN+rVV10", "program": "dft", "known_error": "On compounds with a large volume per atom in our tests, it missed measured formation enthalpies by 0.06 eV per atom and volumes by 1.7% on average. Its competing phases and elements may have used one too. Put on one zero, their energies agreed within 0.13 meV per atom in nine of ten, but about one magnetic run in fifty ended in another state."}, "notes": ["A learned potential took the relaxation's first steps, and DFT finished it. No distortion of lower symmetry was looked for, except any that an order of spins or orbitals brings, so the crystal may be unstable against one.", "The values with spin–orbit coupling rest on a further run, with no atom moved. All the others leave it out.", "The hull is built from a list of measured and predicted phases of these elements, in the same method. Most of those were relaxed by a learned potential and then loosely by DFT, which in a few left the potential's cell as it was.", "A label such as Sr1 counts that element's sites, in the structure's order.", "The formation energy is relative to fcc Sr (ferromagnetic in r²SCAN+rVV10, unlike the real metal; the moments lower it by about 8 meV per atom), rhombohedral Sb and O₂ molecules.", "The relaxed crystal is itself among the listed phases, one from the Materials Project.", "The gap in r²SCAN+rVV10 is typically 20 to 30% too narrow, by our tests.", "With spin–orbit coupling a gap in r²SCAN+rVV10 is usually too narrow, so it needn't be nearer the real one than the gap without."], "structure": {"cell": {"a": 4.957, "c": 17.209}, "sites": [["Sr", "4c", 0, 0.5, 0], ["Sr", "4e", 0, 0, 0.1681], ["Sb", "4e", 0, 0, 0.362], ["O", "2a", 0, 0, 0]], "relaxed_in": "r²SCAN+rVV10", "before_relaxation": {"source": "a calculated one from the Materials Project", "space_group": "I4/mmm", "cell": {"a": 4.988, "c": 17.313}, "sites": [["Sr", "4c", 0, 0.5, 0], ["Sr", "4e", 0, 0, 0.1681], ["Sb", "4e", 0, 0, 0.3623], ["O", "2a", 0, 0, 0]]}}, "values": {"formation_energy_eV_per_atom": -1.845, "energy_above_hull_meV_per_atom": 0, "cohesive_energy_eV_per_atom": 4.16, "band_gap_eV": 1.29, "gap_is_direct": false, "least_direct_gap_eV": 1.42, "density_g_per_cm3": 4.79, "volume_Å3_per_atom": 30.2, "magnetic_order": "none", "formation_energy_with_spin_orbit_eV_per_atom": -1.845, "band_gap_with_spin_orbit_eV": 1.12, "least_direct_gap_with_spin_orbit_eV": 1.24, "dimensions_of_bonding": 3, "is_polar": false, "nearest_neighbours_Å": {"Sr–O": 2.48, "Sr–Sb": 3.34}, "neighbours": {"Sr1": "2 O at 2.48 Å (180° apart) and 4 Sb at 3.43 Å", "Sr2": "1 O at 2.89 Å and 5 Sb (1 at 3.34 and 4 at 3.54 Å)", "Sb": "9 Sr (1 at 3.34, 4 at 3.43 and 4 at 3.54 Å)", "O": "6 Sr (4 at 2.48 and 2 at 2.89 Å) [OSr₆ octahedron, uneven bonds]"}, "shortest_distances_of_other_pairs_Å": {"Sr–Sr": 3.51}, "lowest_mixture_of_other_formulas": [{"formula": "Sr3Sb2", "space_group": "Pnma", "share_of_atoms": 0.714, "formation_energy_eV_per_atom": -1.257, "structure_is_by_analogy": true}, {"formula": "SrO", "space_group": "Fm-3m", "share_of_atoms": 0.286, "formation_energy_eV_per_atom": -3.043, "structure_is_from": "the Materials Project"}], "energy_above_that_mixture_meV_per_atom": -78}, "notes_on_the_results": {"notes": ["Another structure of this formula, one built by analogy with a form of Sr₄Bi₂O, in space group I4mm, is level with the crystal, and has nearly the same volume.", "No moments survive from a start with parallel spins.", "The band gap is indirect, from Γ to the zone-boundary point k = (0, 0, 1). The least direct gap lies at the zone-boundary point k = (0, 0, 1). Here k is in the reciprocal axes of the conventional cell."]}, "run_times": {"relaxation_and_ground_state": ["r²SCAN+rVV10 single point, 2 runs (7 atoms): 3 s (32 k-points) and 6 s (75 k-points, spin-polarised) on 4 vCPUs.", "r²SCAN+rVV10 single point (7 atoms, 243 k-points): 3 s on one H100 GPU.", "r²SCAN+rVV10 relaxation (7 atoms, 75 k-points, 4 steps): 10 s on 4 vCPUs (Intel Xeon Platinum 8488C).", "r²SCAN+rVV10 single point with band energies, 6 runs (7 atoms, 75 k-points): from 7 s (bands at 6 k-points) to 13 s (bands at 14 k-points) on 4 vCPUs, summing to 58 s.", "r²SCAN+rVV10+SOC single point with band energies, 2 runs (7 atoms, 32 k-points): 16 s (with a search for the band edges over many further k-points) and 25 s (bands at 9 k-points) on 4 vCPUs.", "Together these used 7.9 vCPU-minutes and 3 s of an H100."]}}